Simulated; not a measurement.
{"material": "amorphous B₀.₇Hf₀.₃O₁.₆₅ on 4H-SiC", "family": "amorphous insulators on GaN and silicon carbide", "design": {"channel": "4H-SiC", "host": "B", "guest": "Hf", "share": 0.3, "nitrogen": 0}, "what": "one periodic stack of amorphous B₀.₇Hf₀.₃O₁.₆₅ and 4H-SiC(0001), with two interfaces", "formula": "Hf12B28C120H24O78Si120", "method": "Quenched from the melt with the learned potential PET-MAD, and partly relaxed in r²SCAN with the channel's inner planes held. The barriers use this stack's line-up, HSE06 edges for the channel, and dielectric-dependent PBE0 edges for the vibrating glass. The channel is two mirrored halves, whose backs are capped with hydrogen and face each other across a gap.", "check_against_measurements": {"summary": "Barriers for holes were compared with 18 photoemission values from three groups, mostly of simple oxides on GaN. A change of insulator within one group's values was 0.63 eV off, against 1.03 eV for predicting no change, but among the metal oxides alone it was hardly better than predicting no change. Barriers for electrons failed the same check (1.6 eV off, no better than no change), and oxynitrides, the interface's own dipole and the other properties are unchecked.", "properties": {"barrier for holes": {"bar": "missed, with an error in a change of 0.63 eV, where 0.5 was allowed and predicting no change gives 1.03", "least_change_taken_as_resolved": "0.65 eV"}}, "failed": {"barrier for electrons": "an error in a change of 1.63 eV, against a bar of 0.50 and 1.60 for predicting no change"}}, "known_limit": "Against 12 measured cases on GaN and SiC, ten of this method's conduction edges were within about 0.8 eV, as often high as low. MgO's was about 3 eV too low, and that of an oxide of Al and Ti 1.5 eV too high. So a change in the barrier for electrons between insulators was no better than predicting none.", "caveats": ["By our own rule, a cell is partly crystallised if its cations' strongest Bragg peak is over half a perfect crystal's. Glassy ones have 0.15 to 0.4 of it, and some lie between.", "The hybrid's gaps of these glasses can miss those of real films by about 2 eV either way. Silica's is 9.9 eV against a measured 8.9 (Afanas'ev and Stesmans, 2000), and MgO's barriers on GaN are 2.3 eV for holes and 0.1 for electrons, against a measured 1.2 and 2.8 (Supardan and colleagues, 2019)."], "quench_ps": 13.8, "partly_crystallised": false, "strongest_bragg_peak_of_the_cations": 0.179, "barriers_ev": {"electrons": 2.738, "holes": 2.516}, "r2scan_gap_at_one_k_point_ev": 2.75, "largest_force_left_ev_angstrom": 0.139, "structure_from_learned_potential": {"lattice_angstrom": [[9.228, 5.328, 0.0], [-9.228, 5.328, 0.0], [0.0, 0.0, 46.086]], "sites_fractional": [["Si", 0.997, 0.4989, 0.5946], ["Si", 0.1616, 0.8336, 0.5968], ["Si", 0.0031, 0.0064, 0.595], ["Si", 0.165, 0.3299, 0.5941], ["Si", 0.334, 0.6717, 0.5941], ["Si", 0.3359, 0.1665, 0.5913], ["Si", 0.4963, 0.5025, 0.5941], ["Si", 0.6689, 0.8379, 0.5944], ["Si", 0.495, 0.993, 0.5941], ["Si", 0.6572, 0.3306, 0.5943], ["Si", 0.8242, 0.6571, 0.5978], ["Si", 0.8317, 0.1689, 0.5942], ["C", 0.1643, 0.6686, 0.5819], ["C", 0.3296, 0.9955, 0.5807], ["C", 0.1683, 0.1665, 0.5797], ["C", 0.3289, 0.501, 0.5815], ["C", 0.5017, 0.8332, 0.5798], ["C", 0.4983, 0.3367, 0.5794], ["C", 0.666, 0.6683, 0.5817], ["C", 0.8352, 0.0032, 0.5811], ["C", 0.6611, 0.1647, 0.5818], ["C", 0.8278, 0.4958, 0.5814], ["C", 0.9934, 0.8309, 0.5837], ["C", 0.9998, 0.3335, 0.5809], ["Si", 0.1662, 0.6674, 0.5405], ["Si", 0.3321, 0.9982, 0.5399], ["Si", 0.1667, 0.1665, 0.5393], ["Si", 0.3324, 0.5002, 0.5402], ["Si", 0.5005, 0.8332, 0.5395], ["Si", 0.5002, 0.3345, 0.5392], ["Si", 0.6671, 0.6672, 0.5405], ["Si", 0.8338, 0.0004, 0.5401], ["Si", 0.6656, 0.1664, 0.5402], ["Si", 0.832, 0.4994, 0.5404], ["Si", 0.9984, 0.8324, 0.5412], ["Si", 0.0001, 0.3335, 0.54], ["C", 0.1667, 0.5, 0.5265], ["C", 0.3333, 0.8333, 0.5265], ["C", 0.1667, 1.0, 0.5265], ["C", 0.3333, 0.3333, 0.5265], ["C", 0.5, 0.6667, 0.5265], ["C", 0.5, 0.1667, 0.5265], ["C", 0.6667, 0.5, 0.5265], ["C", 0.8333, 0.8333, 0.5265], ["C", 0.6667, 1.0, 0.5265], ["C", 0.8333, 0.3333, 0.5265], ["C", 0.0, 0.6667, 0.5265], ["C", 0.0, 0.1667, 0.5265], ["Si", 0.1667, 0.5, 0.4854], ["Si", 0.3333, 0.8333, 0.4854], ["Si", 0.1667, 1.0, 0.4854], ["Si", 0.3333, 0.3333, 0.4854], ["Si", 0.5, 0.6667, 0.4854], ["Si", 0.5, 0.1667, 0.4854], ["Si", 0.6667, 0.5, 0.4854], ["Si", 0.8333, 0.8333, 0.4854], ["Si", 0.6667, 1.0, 0.4854], ["Si", 0.8333, 0.3333, 0.4854], ["Si", 0.0, 0.6667, 0.4854], ["Si", 0.0, 0.1667, 0.4854], ["C", 0.1667, 0.6667, 0.4717], ["C", 0.3333, 0.0, 0.4717], ["C", 0.1667, 0.1667, 0.4717], ["C", 0.3333, 0.5, 0.4717], ["C", 0.5, 0.8333, 0.4717], ["C", 0.5, 0.3333, 0.4717], ["C", 0.6667, 0.6667, 0.4717], ["C", 0.8333, 0.0, 0.4717], ["C", 0.6667, 0.1667, 0.4717], ["C", 0.8333, 0.5, 0.4717], ["C", 0.0, 0.8333, 0.4717], ["C", 0.0, 0.3333, 0.4717], ["Si", 0.1667, 0.6667, 0.4307], ["Si", 0.3333, 0.0, 0.4307], ["Si", 0.1667, 0.1667, 0.4307], ["Si", 0.3333, 0.5, 0.4307], ["Si", 0.5, 0.8333, 0.4307], ["Si", 0.5, 0.3333, 0.4307], ["Si", 0.6667, 0.6667, 0.4307], ["Si", 0.8333, 0.0, 0.4307], ["Si", 0.6667, 0.1667, 0.4307], ["Si", 0.8333, 0.5, 0.4307], ["Si", 0.0, 0.8333, 0.4307], ["Si", 0.0, 0.3333, 0.4307], ["C", 1.0, 0.5, 0.4172], ["C", 0.1667, 0.8333, 0.4172], ["C", 0.0, 0.0, 0.4172], ["C", 0.1667, 0.3333, 0.4172], ["C", 0.3333, 0.6667, 0.4172], ["C", 0.3333, 0.1667, 0.4172], ["C", 0.5, 0.5, 0.4172], ["C", 0.6667, 0.8333, 0.4172], ["C", 0.5, 1.0, 0.4172], ["C", 0.6667, 0.3333, 0.4172], ["C", 0.8333, 0.6667, 0.4172], ["C", 0.8333, 0.1667, 0.4172], ["Si", 1.0, 0.5, 0.3761], ["Si", 0.1667, 0.8333, 0.3761], ["Si", 0.0, 0.0, 0.3761], ["Si", 0.1667, 0.3333, 0.3761], ["Si", 0.3333, 0.6667, 0.3761], ["Si", 0.3333, 0.1667, 0.3761], ["Si", 0.5, 0.5, 0.3761], ["Si", 0.6667, 0.8333, 0.3761], ["Si", 0.5, 1.0, 0.3761], ["Si", 0.6667, 0.3333, 0.3761], ["Si", 0.8333, 0.6667, 0.3761], ["Si", 0.8333, 0.1667, 0.3761], ["C", 0.1667, 0.6667, 0.3624], ["C", 0.3333, 0.0, 0.3624], ["C", 0.1667, 0.1667, 0.3624], ["C", 0.3333, 0.5, 0.3624], ["C", 0.5, 0.8333, 0.3624], ["C", 0.5, 0.3333, 0.3624], ["C", 0.6667, 0.6667, 0.3624], ["C", 0.8333, 0.0, 0.3624], ["C", 0.6667, 0.1667, 0.3624], ["C", 0.8333, 0.5, 0.3624], ["C", 0.0, 0.8333, 0.3624], ["C", 0.0, 0.3333, 0.3624], ["H", 0.1667, 0.6667, 0.3392], ["H", 0.3333, 0.0, 0.3392], ["H", 0.1667, 0.1667, 0.3392], ["H", 0.3333, 0.5, 0.3392], ["H", 0.5, 0.8333, 0.3392], ["H", 0.5, 0.3333, 0.3392], ["H", 0.6667, 0.6667, 0.3392], ["H", 0.8333, 0.0, 0.3392], ["H", 0.6667, 0.1667, 0.3392], ["H", 0.8333, 0.5, 0.3392], ["H", 0.0, 0.8333, 0.3392], ["H", 0.0, 0.3333, 0.3392], ["Si", 0.0025, 0.5062, 0.9997], ["Si", 0.1689, 0.8376, 0.9991], ["Si", 0.9997, 0.0043, 0.0006], ["Si", 0.1692, 0.3331, 0.0012], ["Si", 0.336, 0.6689, 0.0026], ["Si", 0.3313, 0.1713, 0.9993], ["Si", 0.4998, 0.5066, 0.0007], ["Si", 0.669, 0.8371, 0.0002], ["Si", 0.504, 0.0034, 0.9974], ["Si", 0.6727, 0.3341, 0.0002], ["Si", 0.8352, 0.6711, 0.9999], ["Si", 0.8339, 0.1724, 0.0016], ["C", 0.1693, 0.6714, 0.0135], ["C", 0.3362, 0.005, 0.0115], ["C", 0.1667, 0.1675, 0.0147], ["C", 0.3334, 0.5006, 0.0152], ["C", 0.5022, 0.8374, 0.0134], ["C", 0.5029, 0.3378, 0.0116], ["C", 0.6683, 0.6694, 0.0135], ["C", 0.8337, 0.0044, 0.0141], ["C", 0.6656, 0.167, 0.0146], ["C", 0.8353, 0.5043, 0.0136], ["C", 0.0017, 0.8369, 0.0134], ["C", 0.0042, 0.3391, 0.0131], ["Si", 0.1667, 0.6675, 0.0547], ["Si", 0.334, 0.001, 0.0537], ["Si", 0.1665, 0.1664, 0.0551], ["Si", 0.3332, 0.4998, 0.0555], ["Si", 0.5008, 0.8349, 0.0545], ["Si", 0.5006, 0.334, 0.054], ["Si", 0.667, 0.667, 0.0547], ["Si", 0.8332, 0.0007, 0.0548], ["Si", 0.6658, 0.166, 0.0549], ["Si", 0.8336, 0.5008, 0.0546], ["Si", 0.0004, 0.8339, 0.0545], ["Si", 0.0009, 0.3346, 0.0546], ["C", 0.1667, 0.5, 0.0682], ["C", 0.3333, 0.8333, 0.0682], ["C", 0.1667, 1.0, 0.0682], ["C", 0.3333, 0.3333, 0.0682], ["C", 0.5, 0.6667, 0.0682], ["C", 0.5, 0.1667, 0.0682], ["C", 0.6667, 0.5, 0.0682], ["C", 0.8333, 0.8333, 0.0682], ["C", 0.6667, 1.0, 0.0682], ["C", 0.8333, 0.3333, 0.0682], ["C", 0.0, 0.6667, 0.0682], ["C", 0.0, 0.1667, 0.0682], ["Si", 0.1667, 0.5, 0.1093], ["Si", 0.3333, 0.8333, 0.1093], ["Si", 0.1667, 1.0, 0.1093], ["Si", 0.3333, 0.3333, 0.1093], ["Si", 0.5, 0.6667, 0.1093], ["Si", 0.5, 0.1667, 0.1093], ["Si", 0.6667, 0.5, 0.1093], ["Si", 0.8333, 0.8333, 0.1093], ["Si", 0.6667, 1.0, 0.1093], ["Si", 0.8333, 0.3333, 0.1093], ["Si", 0.0, 0.6667, 0.1093], ["Si", 0.0, 0.1667, 0.1093], ["C", 0.1667, 0.6667, 0.123], ["C", 0.3333, 0.0, 0.123], ["C", 0.1667, 0.1667, 0.123], ["C", 0.3333, 0.5, 0.123], ["C", 0.5, 0.8333, 0.123], ["C", 0.5, 0.3333, 0.123], ["C", 0.6667, 0.6667, 0.123], ["C", 0.8333, 0.0, 0.123], ["C", 0.6667, 0.1667, 0.123], ["C", 0.8333, 0.5, 0.123], ["C", 0.0, 0.8333, 0.123], ["C", 0.0, 0.3333, 0.123], ["Si", 0.1667, 0.6667, 0.1639], ["Si", 0.3333, 0.0, 0.1639], ["Si", 0.1667, 0.1667, 0.1639], ["Si", 0.3333, 0.5, 0.1639], ["Si", 0.5, 0.8333, 0.1639], ["Si", 0.5, 0.3333, 0.1639], ["Si", 0.6667, 0.6667, 0.1639], ["Si", 0.8333, 0.0, 0.1639], ["Si", 0.6667, 0.1667, 0.1639], ["Si", 0.8333, 0.5, 0.1639], ["Si", 0.0, 0.8333, 0.1639], ["Si", 0.0, 0.3333, 0.1639], ["C", 1.0, 0.5, 0.1774], ["C", 0.1667, 0.8333, 0.1774], ["C", 0.0, 0.0, 0.1774], ["C", 0.1667, 0.3333, 0.1774], ["C", 0.3333, 0.6667, 0.1774], ["C", 0.3333, 0.1667, 0.1774], ["C", 0.5, 0.5, 0.1774], ["C", 0.6667, 0.8333, 0.1774], ["C", 0.5, 1.0, 0.1774], ["C", 0.6667, 0.3333, 0.1774], ["C", 0.8333, 0.6667, 0.1774], ["C", 0.8333, 0.1667, 0.1774], ["Si", 1.0, 0.5, 0.2185], ["Si", 0.1667, 0.8333, 0.2185], ["Si", 0.0, 0.0, 0.2185], ["Si", 0.1667, 0.3333, 0.2185], ["Si", 0.3333, 0.6667, 0.2185], ["Si", 0.3333, 0.1667, 0.2185], ["Si", 0.5, 0.5, 0.2185], ["Si", 0.6667, 0.8333, 0.2185], ["Si", 0.5, 1.0, 0.2185], ["Si", 0.6667, 0.3333, 0.2185], ["Si", 0.8333, 0.6667, 0.2185], ["Si", 0.8333, 0.1667, 0.2185], ["C", 0.1667, 0.6667, 0.2322], ["C", 0.3333, 0.0, 0.2322], ["C", 0.1667, 0.1667, 0.2322], ["C", 0.3333, 0.5, 0.2322], ["C", 0.5, 0.8333, 0.2322], ["C", 0.5, 0.3333, 0.2322], ["C", 0.6667, 0.6667, 0.2322], ["C", 0.8333, 0.0, 0.2322], ["C", 0.6667, 0.1667, 0.2322], ["C", 0.8333, 0.5, 0.2322], ["C", 0.0, 0.8333, 0.2322], ["C", 0.0, 0.3333, 0.2322], ["H", 0.1667, 0.6667, 0.2554], ["H", 0.3333, 0.0, 0.2554], ["H", 0.1667, 0.1667, 0.2554], ["H", 0.3333, 0.5, 0.2554], ["H", 0.5, 0.8333, 0.2554], ["H", 0.5, 0.3333, 0.2554], ["H", 0.6667, 0.6667, 0.2554], ["H", 0.8333, 0.0, 0.2554], ["H", 0.6667, 0.1667, 0.2554], ["H", 0.8333, 0.5, 0.2554], ["H", 0.0, 0.8333, 0.2554], ["H", 0.0, 0.3333, 0.2554], ["O", 0.1617, 0.8411, 0.6322], ["Hf", 0.6713, 0.2717, 0.7956], ["O", 0.5718, 0.34, 0.7694], ["O", 0.9822, 0.038, 0.9011], ["O", 0.4644, 0.4606, 0.7466], ["O", 0.7746, 0.1525, 0.7926], ["O", 0.9849, 0.7104, 0.8118], ["O", 0.9873, 0.4964, 0.6293], ["O", 0.2044, 0.6082, 0.7696], ["O", 0.2936, 0.3032, 0.9218], ["O", 0.3253, 0.8264, 0.7939], ["O", 0.9278, 0.5799, 0.8553], ["O", 0.6663, 0.1132, 0.8748], ["B", 0.3948, 0.5747, 0.954], ["O", 0.3202, 0.2584, 0.7766], ["Hf", 0.543, 0.2214, 0.8703], ["O", 0.9254, 0.5234, 0.9041], ["O", 0.6741, 0.8535, 0.6299], ["B", 0.3217, 0.258, 0.6818], ["O", 0.7611, 0.5647, 0.6883], ["O", 0.189, 0.3269, 0.9654], ["Hf", 0.0021, 0.6794, 0.9398], ["O", 0.0852, 0.373, 0.7925], ["O", 0.6204, 0.3183, 0.6308], ["B", 0.7904, 0.1581, 0.6575], ["B", 0.9131, 0.5777, 0.8249], ["B", 0.2617, 0.1325, 0.7915], ["O", 0.9509, 0.8126, 0.9127], ["O", 0.7987, 0.6198, 0.6326], ["O", 0.3898, 0.2762, 0.8632], ["O", 0.732, 0.7943, 0.674], ["B", 0.0917, 0.4587, 0.7707], ["B", 0.1526, 0.872, 0.6613], ["O", 0.0292, 0.8533, 0.6735], ["B", 0.3907, 0.9688, 0.7872], ["O", 0.025, 0.5649, 0.6893], ["O", 0.0522, 0.9141, 0.8661], ["Hf", 0.8882, 0.7785, 0.7053], ["O", 0.4605, 0.3034, 0.669], ["B", 0.4222, 0.8334, 0.6436], ["O", 0.316, 0.1904, 0.9639], ["B", 0.0042, 0.9287, 0.892], ["O", 0.8306, 0.1914, 0.9664], ["B", 0.3347, 0.8423, 0.6903], ["O", 0.4319, 0.0796, 0.9012], ["O", 0.7909, 0.2679, 0.6721], ["Hf", 0.9685, 0.1706, 0.8037], ["B", 0.6761, 0.8263, 0.8161], ["O", 0.6887, 0.9653, 0.7551], ["B", 0.8192, 0.9715, 0.7507], ["O", 0.018, 0.3597, 0.8961], ["B", 0.3051, 0.6919, 0.7908], ["O", 0.344, 0.6538, 0.9669], ["O", 0.8464, 0.6847, 0.9636], ["B", 0.0371, 0.4868, 0.903], ["O", 0.4314, 0.8262, 0.673], ["O", 0.3532, 0.7023, 0.6292], ["O", 0.3496, 0.5506, 0.9242], ["O", 0.4842, 0.5448, 0.6978], ["B", 0.1296, 0.1748, 0.6426], ["O", 0.9989, 0.5231, 0.9645], ["O", 0.986, 0.7276, 0.7352], ["O", 0.3584, 0.629, 0.808], ["Hf", 0.8616, 0.1498, 0.8855], ["B", 0.727, 0.8996, 0.6578], ["O", 0.6785, 0.832, 0.9652], ["B", 0.4536, 0.3503, 0.7643], ["O", 0.1922, 0.1757, 0.6684], ["O", 0.4782, 0.5226, 0.9646], ["O", 0.8313, 0.1764, 0.6288], ["O", 0.0295, 0.0439, 0.6302], ["B", 0.2641, 0.2701, 0.9509], ["O", 0.8367, 0.453, 0.8105], ["O", 0.4928, 0.504, 0.629], ["Hf", 0.0952, 0.6309, 0.7284], ["O", 0.1643, 0.3046, 0.6295], ["B", 0.48, 0.2625, 0.6417], ["O", 0.3338, 0.4538, 0.8791], ["O", 0.2737, 0.9197, 0.6784], ["O", 0.6999, 0.4244, 0.879], ["O", 0.7304, 0.9694, 0.913], ["Hf", 0.6128, 0.5829, 0.6645], ["B", 0.4261, 0.4396, 0.7182], ["Hf", 0.0097, 0.895, 0.825], ["O", 0.6961, 0.3238, 0.9653], ["O", 0.5922, 0.6862, 0.8263], ["B", 0.3208, 0.4227, 0.9072], ["O", 0.9335, 0.0482, 0.769], ["B", 0.8418, 0.5048, 0.8779], ["O", 0.8357, 0.896, 0.7285], ["Hf", 0.8647, 0.4758, 0.663], ["O", 0.991, 0.011, 0.9653], ["O", 0.3029, 0.0295, 0.7906], ["Hf", 0.5519, 0.0106, 0.918], ["Hf", 0.8404, 0.9004, 0.9366], ["O", 0.5505, 0.1989, 0.8283], ["O", 0.0019, 0.4314, 0.7481], ["O", 0.159, 0.8266, 0.9635], ["B", 0.7556, 0.2484, 0.9518], ["O", 0.4825, 0.9662, 0.6295], ["O", 0.5329, 0.045, 0.7786], ["B", 0.3108, 0.6628, 0.9141], ["O", 0.3248, 0.2996, 0.7095], ["O", 0.4139, 0.7931, 0.9101], ["B", 0.6549, 0.0058, 0.7819], ["O", 0.5145, 0.0049, 0.9622], ["O", 0.3587, 0.1723, 0.6267], ["B", 0.4477, 0.592, 0.8217], ["O", 0.7607, 0.0284, 0.6699], ["O", 0.3932, 0.4515, 0.8304], ["O", 0.9366, 0.1553, 0.8467], ["O", 0.7356, 0.2205, 0.9235], ["O", 0.1638, 0.6124, 0.9122], ["O", 0.1381, 0.096, 0.8081], ["B", 0.3734, 0.3878, 0.8569], ["O", 0.8251, 0.8857, 0.8199], ["O", 0.6157, 0.8977, 0.8042], ["O", 0.2954, 0.7794, 0.7165]]}, "structure_after_r2scan": {"lattice_angstrom": [[9.228, 5.328, 0.0], [-9.228, 5.328, 0.0], [0.0, 0.0, 46.086]], "sites_fractional": [["Si", 0.9976, 0.4974, 0.5945], ["Si", 0.1631, 0.8322, 0.5963], ["Si", 0.0036, 0.0047, 0.595], ["Si", 0.1651, 0.3285, 0.5942], ["Si", 0.3342, 0.6701, 0.594], ["Si", 0.3368, 0.1651, 0.5914], ["Si", 0.4966, 0.5007, 0.5941], ["Si", 0.669, 0.8353, 0.5944], ["Si", 0.496, 0.9919, 0.594], ["Si", 0.6586, 0.3294, 0.5941], ["Si", 0.8247, 0.6561, 0.5975], ["Si", 0.8319, 0.1669, 0.5942], ["C", 0.1645, 0.6668, 0.5817], ["C", 0.3306, 0.9946, 0.5806], ["C", 0.1692, 0.1655, 0.5798], ["C", 0.3292, 0.4996, 0.5816], ["C", 0.5023, 0.8318, 0.5798], ["C", 0.4991, 0.3354, 0.5795], ["C", 0.666, 0.6668, 0.5816], ["C", 0.8352, 0.0014, 0.5813], ["C", 0.662, 0.1636, 0.5817], ["C", 0.8289, 0.495, 0.5814], ["C", 0.9945, 0.83, 0.5837], ["C", 0.9998, 0.3318, 0.581], ["Si", 0.1662, 0.6669, 0.5405], ["Si", 0.3324, 0.9981, 0.5398], ["Si", 0.1669, 0.1663, 0.5395], ["Si", 0.3323, 0.4999, 0.5402], ["Si", 0.5007, 0.833, 0.5396], ["Si", 0.5004, 0.3343, 0.5393], ["Si", 0.667, 0.6669, 0.5405], ["Si", 0.8338, 0.0, 0.5402], ["Si", 0.6657, 0.1661, 0.5402], ["Si", 0.8321, 0.499, 0.5404], ["Si", 0.9984, 0.8323, 0.5412], ["Si", 0.0002, 0.3332, 0.5401], ["C", 0.1667, 0.5, 0.5265], ["C", 0.3333, 0.8333, 0.5265], ["C", 0.1667, 1.0, 0.5265], ["C", 0.3333, 0.3333, 0.5265], ["C", 0.5, 0.6667, 0.5265], ["C", 0.5, 0.1667, 0.5265], ["C", 0.6667, 0.5, 0.5265], ["C", 0.8333, 0.8333, 0.5265], ["C", 0.6667, 1.0, 0.5265], ["C", 0.8333, 0.3333, 0.5265], ["C", 0.0, 0.6667, 0.5265], ["C", 0.0, 0.1667, 0.5265], ["Si", 0.1667, 0.5, 0.4854], ["Si", 0.3333, 0.8333, 0.4854], ["Si", 0.1667, 1.0, 0.4854], ["Si", 0.3333, 0.3333, 0.4854], ["Si", 0.5, 0.6667, 0.4854], ["Si", 0.5, 0.1667, 0.4854], ["Si", 0.6667, 0.5, 0.4854], ["Si", 0.8333, 0.8333, 0.4854], ["Si", 0.6667, 1.0, 0.4854], ["Si", 0.8333, 0.3333, 0.4854], ["Si", 0.0, 0.6667, 0.4854], ["Si", 0.0, 0.1667, 0.4854], ["C", 0.1667, 0.6667, 0.4717], ["C", 0.3333, 0.0, 0.4717], ["C", 0.1667, 0.1667, 0.4717], ["C", 0.3333, 0.5, 0.4717], ["C", 0.5, 0.8333, 0.4717], ["C", 0.5, 0.3333, 0.4717], ["C", 0.6667, 0.6667, 0.4717], ["C", 0.8333, 0.0, 0.4717], ["C", 0.6667, 0.1667, 0.4717], ["C", 0.8333, 0.5, 0.4717], ["C", 0.0, 0.8333, 0.4717], ["C", 0.0, 0.3333, 0.4717], ["Si", 0.1667, 0.6667, 0.4307], ["Si", 0.3333, 0.0, 0.4307], ["Si", 0.1667, 0.1667, 0.4307], ["Si", 0.3333, 0.5, 0.4307], ["Si", 0.5, 0.8333, 0.4307], ["Si", 0.5, 0.3333, 0.4307], ["Si", 0.6667, 0.6667, 0.4307], ["Si", 0.8333, 0.0, 0.4307], ["Si", 0.6667, 0.1667, 0.4307], ["Si", 0.8333, 0.5, 0.4307], ["Si", 0.0, 0.8333, 0.4307], ["Si", 0.0, 0.3333, 0.4307], ["C", 1.0, 0.5, 0.4172], ["C", 0.1667, 0.8333, 0.4172], ["C", 0.0, 0.0, 0.4172], ["C", 0.1667, 0.3333, 0.4172], ["C", 0.3333, 0.6667, 0.4172], ["C", 0.3333, 0.1667, 0.4172], ["C", 0.5, 0.5, 0.4172], ["C", 0.6667, 0.8333, 0.4172], ["C", 0.5, 1.0, 0.4172], ["C", 0.6667, 0.3333, 0.4172], ["C", 0.8333, 0.6667, 0.4172], ["C", 0.8333, 0.1667, 0.4172], ["Si", 1.0, 0.5, 0.3761], ["Si", 0.1667, 0.8333, 0.3761], ["Si", 0.0, 0.0, 0.3761], ["Si", 0.1667, 0.3333, 0.3761], ["Si", 0.3333, 0.6667, 0.3761], ["Si", 0.3333, 0.1667, 0.3761], ["Si", 0.5, 0.5, 0.3761], ["Si", 0.6667, 0.8333, 0.3761], ["Si", 0.5, 1.0, 0.3761], ["Si", 0.6667, 0.3333, 0.3761], ["Si", 0.8333, 0.6667, 0.3761], ["Si", 0.8333, 0.1667, 0.3761], ["C", 0.1667, 0.6667, 0.3624], ["C", 0.3333, 0.0, 0.3624], ["C", 0.1667, 0.1667, 0.3624], ["C", 0.3333, 0.5, 0.3624], ["C", 0.5, 0.8333, 0.3624], ["C", 0.5, 0.3333, 0.3624], ["C", 0.6667, 0.6667, 0.3624], ["C", 0.8333, 0.0, 0.3624], ["C", 0.6667, 0.1667, 0.3624], ["C", 0.8333, 0.5, 0.3624], ["C", 0.0, 0.8333, 0.3624], ["C", 0.0, 0.3333, 0.3624], ["H", 0.1667, 0.6667, 0.3392], ["H", 0.3333, 0.0, 0.3392], ["H", 0.1667, 0.1667, 0.3392], ["H", 0.3333, 0.5, 0.3392], ["H", 0.5, 0.8333, 0.3392], ["H", 0.5, 0.3333, 0.3392], ["H", 0.6667, 0.6667, 0.3392], ["H", 0.8333, 0.0, 0.3392], ["H", 0.6667, 0.1667, 0.3392], ["H", 0.8333, 0.5, 0.3392], ["H", 0.0, 0.8333, 0.3392], ["H", 0.0, 0.3333, 0.3392], ["Si", 0.0017, 0.5025, 0.9999], ["Si", 0.1682, 0.8344, 0.9991], ["Si", 0.9993, 0.0023, 0.0006], ["Si", 0.1689, 0.3304, 0.0012], ["Si", 0.3356, 0.6656, 0.0021], ["Si", 0.3311, 0.1682, 0.9998], ["Si", 0.4998, 0.5035, 0.001], ["Si", 0.6688, 0.8345, 0.9999], ["Si", 0.5031, 0.0001, 0.9976], ["Si", 0.6712, 0.3321, 0.0004], ["Si", 0.835, 0.6687, 0.9999], ["Si", 0.8328, 0.1705, 0.0012], ["C", 0.1693, 0.6686, 0.0134], ["C", 0.3355, 0.0021, 0.0116], ["C", 0.1661, 0.165, 0.0148], ["C", 0.3329, 0.4983, 0.0151], ["C", 0.5017, 0.8342, 0.0132], ["C", 0.5022, 0.3353, 0.012], ["C", 0.6682, 0.6672, 0.0135], ["C", 0.8332, 0.0027, 0.0137], ["C", 0.6648, 0.165, 0.0146], ["C", 0.8346, 0.502, 0.0136], ["C", 0.0015, 0.835, 0.0133], ["C", 0.0037, 0.336, 0.0131], ["Si", 0.1669, 0.667, 0.0545], ["Si", 0.3338, 0.0003, 0.0537], ["Si", 0.1662, 0.1659, 0.0551], ["Si", 0.333, 0.4993, 0.0554], ["Si", 0.5007, 0.8342, 0.0544], ["Si", 0.5005, 0.3336, 0.0541], ["Si", 0.667, 0.6665, 0.0546], ["Si", 0.8329, 0.0004, 0.0546], ["Si", 0.6656, 0.1656, 0.0548], ["Si", 0.8335, 0.5005, 0.0545], ["Si", 0.0004, 0.8336, 0.0544], ["Si", 0.0009, 0.334, 0.0545], ["C", 0.1667, 0.5, 0.0682], ["C", 0.3333, 0.8333, 0.0682], ["C", 0.1667, 1.0, 0.0682], ["C", 0.3333, 0.3333, 0.0682], ["C", 0.5, 0.6667, 0.0682], ["C", 0.5, 0.1667, 0.0682], ["C", 0.6667, 0.5, 0.0682], ["C", 0.8333, 0.8333, 0.0682], ["C", 0.6667, 1.0, 0.0682], ["C", 0.8333, 0.3333, 0.0682], ["C", 0.0, 0.6667, 0.0682], ["C", 0.0, 0.1667, 0.0682], ["Si", 0.1667, 0.5, 0.1093], ["Si", 0.3333, 0.8333, 0.1093], ["Si", 0.1667, 1.0, 0.1093], ["Si", 0.3333, 0.3333, 0.1093], ["Si", 0.5, 0.6667, 0.1093], ["Si", 0.5, 0.1667, 0.1093], ["Si", 0.6667, 0.5, 0.1093], ["Si", 0.8333, 0.8333, 0.1093], ["Si", 0.6667, 1.0, 0.1093], ["Si", 0.8333, 0.3333, 0.1093], ["Si", 0.0, 0.6667, 0.1093], ["Si", 0.0, 0.1667, 0.1093], ["C", 0.1667, 0.6667, 0.123], ["C", 0.3333, 0.0, 0.123], ["C", 0.1667, 0.1667, 0.123], ["C", 0.3333, 0.5, 0.123], ["C", 0.5, 0.8333, 0.123], ["C", 0.5, 0.3333, 0.123], ["C", 0.6667, 0.6667, 0.123], ["C", 0.8333, 0.0, 0.123], ["C", 0.6667, 0.1667, 0.123], ["C", 0.8333, 0.5, 0.123], ["C", 0.0, 0.8333, 0.123], ["C", 0.0, 0.3333, 0.123], ["Si", 0.1667, 0.6667, 0.1639], ["Si", 0.3333, 0.0, 0.1639], ["Si", 0.1667, 0.1667, 0.1639], ["Si", 0.3333, 0.5, 0.1639], ["Si", 0.5, 0.8333, 0.1639], ["Si", 0.5, 0.3333, 0.1639], ["Si", 0.6667, 0.6667, 0.1639], ["Si", 0.8333, 0.0, 0.1639], ["Si", 0.6667, 0.1667, 0.1639], ["Si", 0.8333, 0.5, 0.1639], ["Si", 0.0, 0.8333, 0.1639], ["Si", 0.0, 0.3333, 0.1639], ["C", 1.0, 0.5, 0.1774], ["C", 0.1667, 0.8333, 0.1774], ["C", 0.0, 0.0, 0.1774], ["C", 0.1667, 0.3333, 0.1774], ["C", 0.3333, 0.6667, 0.1774], ["C", 0.3333, 0.1667, 0.1774], ["C", 0.5, 0.5, 0.1774], ["C", 0.6667, 0.8333, 0.1774], ["C", 0.5, 1.0, 0.1774], ["C", 0.6667, 0.3333, 0.1774], ["C", 0.8333, 0.6667, 0.1774], ["C", 0.8333, 0.1667, 0.1774], ["Si", 1.0, 0.5, 0.2185], ["Si", 0.1667, 0.8333, 0.2185], ["Si", 0.0, 0.0, 0.2185], ["Si", 0.1667, 0.3333, 0.2185], ["Si", 0.3333, 0.6667, 0.2185], ["Si", 0.3333, 0.1667, 0.2185], ["Si", 0.5, 0.5, 0.2185], ["Si", 0.6667, 0.8333, 0.2185], ["Si", 0.5, 1.0, 0.2185], ["Si", 0.6667, 0.3333, 0.2185], ["Si", 0.8333, 0.6667, 0.2185], ["Si", 0.8333, 0.1667, 0.2185], ["C", 0.1667, 0.6667, 0.2322], ["C", 0.3333, 0.0, 0.2322], ["C", 0.1667, 0.1667, 0.2322], ["C", 0.3333, 0.5, 0.2322], ["C", 0.5, 0.8333, 0.2322], ["C", 0.5, 0.3333, 0.2322], ["C", 0.6667, 0.6667, 0.2322], ["C", 0.8333, 0.0, 0.2322], ["C", 0.6667, 0.1667, 0.2322], ["C", 0.8333, 0.5, 0.2322], ["C", 0.0, 0.8333, 0.2322], ["C", 0.0, 0.3333, 0.2322], ["H", 0.1667, 0.6667, 0.2554], ["H", 0.3333, 0.0, 0.2554], ["H", 0.1667, 0.1667, 0.2554], ["H", 0.3333, 0.5, 0.2554], ["H", 0.5, 0.8333, 0.2554], ["H", 0.5, 0.3333, 0.2554], ["H", 0.6667, 0.6667, 0.2554], ["H", 0.8333, 0.0, 0.2554], ["H", 0.6667, 0.1667, 0.2554], ["H", 0.8333, 0.5, 0.2554], ["H", 0.0, 0.8333, 0.2554], ["H", 0.0, 0.3333, 0.2554], ["O", 0.1679, 0.8383, 0.6316], ["Hf", 0.683, 0.2551, 0.7951], ["O", 0.5835, 0.3202, 0.7684], ["O", 0.9875, 0.0233, 0.9009], ["O", 0.481, 0.448, 0.7466], ["O", 0.7856, 0.134, 0.7935], ["O", 0.9939, 0.6929, 0.8128], ["O", 0.9881, 0.4933, 0.6293], ["O", 0.2233, 0.5993, 0.7702], ["O", 0.2894, 0.2899, 0.922], ["O", 0.342, 0.8146, 0.796], ["O", 0.9413, 0.5548, 0.8553], ["O", 0.6881, 0.113, 0.8732], ["B", 0.3935, 0.5648, 0.9541], ["O", 0.3333, 0.2433, 0.776], ["Hf", 0.5554, 0.2075, 0.8697], ["O", 0.929, 0.5101, 0.9047], ["O", 0.6726, 0.8457, 0.6302], ["B", 0.3239, 0.2555, 0.6818], ["O", 0.7652, 0.5541, 0.6877], ["O", 0.1898, 0.3222, 0.9654], ["Hf", 0.0028, 0.6708, 0.9402], ["O", 0.0989, 0.3643, 0.7934], ["O", 0.6236, 0.3171, 0.631], ["B", 0.794, 0.1512, 0.6576], ["B", 0.9246, 0.5578, 0.8253], ["B", 0.2744, 0.1166, 0.7906], ["O", 0.9511, 0.7975, 0.9124], ["O", 0.7976, 0.6184, 0.6323], ["O", 0.3987, 0.2602, 0.8644], ["O", 0.739, 0.788, 0.6738], ["B", 0.1073, 0.4517, 0.7715], ["B", 0.158, 0.8618, 0.6609], ["O", 0.0343, 0.8434, 0.6729], ["B", 0.4042, 0.954, 0.7872], ["O", 0.0304, 0.5485, 0.6895], ["O", 0.0499, 0.8948, 0.8655], ["Hf", 0.8957, 0.7666, 0.7046], ["O", 0.4629, 0.3004, 0.6691], ["B", 0.4295, 0.832, 0.6432], ["O", 0.3152, 0.1837, 0.9644], ["B", 0.005, 0.912, 0.8917], ["O", 0.8269, 0.1907, 0.9662], ["B", 0.3435, 0.8294, 0.6901], ["O", 0.4382, 0.0551, 0.8983], ["O", 0.7932, 0.2586, 0.673], ["Hf", 0.9842, 0.1604, 0.8033], ["B", 0.6878, 0.8086, 0.8139], ["O", 0.7076, 0.9599, 0.7537], ["B", 0.8399, 0.9702, 0.7492], ["O", 0.0254, 0.3503, 0.8963], ["B", 0.3191, 0.6792, 0.7923], ["O", 0.3432, 0.6457, 0.9664], ["O", 0.8467, 0.6808, 0.9635], ["B", 0.0425, 0.477, 0.9034], ["O", 0.4454, 0.8243, 0.6726], ["O", 0.3539, 0.7009, 0.6291], ["O", 0.351, 0.5383, 0.9241], ["O", 0.4966, 0.541, 0.6986], ["B", 0.1305, 0.1723, 0.6426], ["O", 0.9975, 0.5161, 0.9647], ["O", 0.996, 0.7161, 0.7341], ["O", 0.3659, 0.6141, 0.8109], ["Hf", 0.8756, 0.14, 0.8846], ["B", 0.731, 0.892, 0.6578], ["O", 0.6801, 0.8292, 0.9649], ["B", 0.4671, 0.3345, 0.7636], ["O", 0.195, 0.1742, 0.6683], ["O", 0.4792, 0.5162, 0.9649], ["O", 0.8317, 0.1737, 0.6289], ["O", 0.0306, 0.0412, 0.6303], ["B", 0.2618, 0.2614, 0.9513], ["O", 0.8491, 0.4357, 0.8101], ["O", 0.4921, 0.499, 0.6291], ["Hf", 0.1051, 0.6189, 0.728], ["O", 0.1636, 0.3017, 0.6296], ["B", 0.4825, 0.2604, 0.6417], ["O", 0.3458, 0.4422, 0.8792], ["O", 0.2747, 0.9003, 0.6787], ["O", 0.7069, 0.4156, 0.8781], ["O", 0.7394, 0.9658, 0.9133], ["Hf", 0.6184, 0.5768, 0.6637], ["B", 0.4376, 0.4334, 0.7184], ["Hf", 0.0193, 0.8792, 0.8242], ["O", 0.6911, 0.3217, 0.9654], ["O", 0.6065, 0.6692, 0.8244], ["B", 0.3238, 0.4106, 0.9073], ["O", 0.9535, 0.0479, 0.7676], ["B", 0.8494, 0.4892, 0.8779], ["O", 0.8582, 0.8959, 0.7271], ["Hf", 0.8687, 0.4653, 0.6635], ["O", 0.992, 0.0081, 0.9651], ["O", 0.3145, 0.0127, 0.7894], ["Hf", 0.5579, 0.9982, 0.9193], ["Hf", 0.8435, 0.8893, 0.9371], ["O", 0.559, 0.1857, 0.8275], ["O", 0.0151, 0.4241, 0.7494], ["O", 0.1578, 0.8203, 0.9635], ["B", 0.7487, 0.2452, 0.9517], ["O", 0.4867, 0.965, 0.6295], ["O", 0.5453, 0.0289, 0.7778], ["B", 0.3156, 0.6522, 0.9138], ["O", 0.3283, 0.297, 0.7096], ["O", 0.4231, 0.7807, 0.9102], ["B", 0.668, 0.9912, 0.7807], ["O", 0.5124, 0.9976, 0.9625], ["O", 0.3618, 0.17, 0.6267], ["B", 0.4598, 0.576, 0.8219], ["O", 0.7681, 0.0222, 0.6697], ["O", 0.409, 0.4365, 0.8309], ["O", 0.9513, 0.1384, 0.8465], ["O", 0.7249, 0.2138, 0.9236], ["O", 0.1695, 0.6044, 0.9118], ["O", 0.1514, 0.0797, 0.8075], ["B", 0.3851, 0.3731, 0.8576], ["O", 0.8372, 0.8727, 0.8175], ["O", 0.6247, 0.876, 0.8015], ["O", 0.3061, 0.7643, 0.7162]]}, "definitions": "The barrier for holes is the channel's valence edge less the insulator's, and that for electrons is the insulator's conduction edge less the channel's. By our own rule, the glass's valence edge passes over one filled level for every 20 anions, which in oxides usually puts it 0.2 to 0.7 eV under the highest, and with nitrogen can put it further. Its conduction edge passes over up to as many empty levels that are spread over fewer than ten atoms.", "run_times": ["r²SCAN and HSE06 on the channel's crystal (8 atoms): 8 s on 16 vCPUs (Intel Xeon).", "melt, quench and vibrations of the glass with PET-MAD, 6 runs (114 atoms): 2,106 to 2,471 s each on 4 vCPUs (AMD EPYC).", "r²SCAN relaxation of the glass in the DFT code, 6 runs (114 atoms): 298 to 547 s each on 16 vCPUs (AMD EPYC).", "levels of the glass in the DFT code, once with HSE06 and twice with dielectric-dependent PBE0, 6 runs (114 atoms): 301 to 802 s each on 16 vCPUs (AMD EPYC, Intel Xeon).", "melt and quench of the insulator on the channel with PET-MAD, 10 runs (286 atoms): 1,224 to 2,469 s each on 16 vCPUs (AMD EPYC).", "r²SCAN relaxation of the stack in the DFT code, 10 runs (382 atoms): 281 to 512 s each on 16 vCPUs (Intel Xeon)."]}